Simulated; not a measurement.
{"material": "amorphous Si₅₅B₂₄Zn₁₂P₉ oxide", "family": "silicate glasses and oxynitrides", "design": {"base": "Si", "second": "B", "second_percent": 24, "third": "P", "third_percent": 9, "fourth": "Zn", "fourth_percent": 12, "nitrogen": 0}, "nominal_atomic_percent": {"B": 8.56, "O": 64.35, "P": 3.21, "Si": 19.61, "Zn": 4.28}, "method": "One cell of this glass, which learned potentials quenched from the melt and DFT then relaxed. One cell's values scatter about the glass's. Springs kept the hot anions from pairing. So fast a quench leaves more disorder than a real glass has, and the composition may really crystallise or unmix. VASP then calculated the cells in r²SCAN+rVV10 at one k-point, without spin. A cell counts as relaxed if no force is over 0.15 eV/Å. A learned potential proposes how the ions follow a strain or a field, and directions in which it slides are pinned. That can leave one cell's modulus a fifth too high. The moduli are Voigt's averages, an upper bound. Neighbours are counted within 1.32 times the cation's usual distance to its three nearest anions, and their means are over the cations. The mean bond length averages each kind of bond's median. The formation energy is from the elements' crystals and molecules, whose runs had their own cutoff and k-meshes, with no correction. The electrons' responses are plain r²SCAN's. The spectrum is of independent electrons on a finer mesh, with the empty bands raised by HSE06's shift. Tauc's line is fitted where α is 30,000 to 200,000 per cm, and no gap is given where it ends well below the cells' lowest transitions. The index is at 633 nm, from ε∞ in a finite field, with that spectrum's dispersion.", "check_against_measurements": {"summary": "Against measurements on dense films and bulk glasses of oxides and oxynitrides, this method's mean error, and its root-mean-square error in a change, were: density 1% low and 5% (45 cases); Young's modulus 18% low and 21% (29 cases); index 1% high and 3% (34 cases); dielectric constant κ 3% low and 37% (76 cases); Tauc gap 13% low and 23% (31 cases, and 1 with no value). Over amorphous materials of all sorts, they were 1% high and 2% for 50 bond lengths, and 1% high and 13% for 53 coordination numbers. No formation energy or thermal conductivity was compared.", "properties": {"density": {"bar": "met", "least_change_taken_as_resolved": "12%"}, "Young's modulus": {"bar": "missed, with an error in a change of 21% (23% among films), against a bar of 11% and 64% for predicting no change", "least_change_taken_as_resolved": "26%"}, "refractive index": {"bar": "missed, with an error in a change of 4.1% among films, against a bar of 3.5% and 19% for predicting no change", "least_change_taken_as_resolved": "7%"}, "dielectric constant κ": {"bar": "missed, with an error in a change of 37% (45% among films), against a bar of 15% and 90% for predicting no change", "least_change_taken_as_resolved": "57%"}, "Tauc gap": {"bar": "missed, with an error in a change of 23%, against a bar of 9% and 39% for predicting no change", "least_change_taken_as_resolved": "26%"}, "mean bond length": {"bar": "missed, with an error in a change of 2.7% among films, against a bar of 2% and 22% for predicting no change", "least_change_taken_as_resolved": "4%"}, "mean coordination number": {"bar": "missed, with an error in a change of 13% (15% among films), against a bar of 10% and 69% for predicting no change", "least_change_taken_as_resolved": "17%"}}}, "atoms_in_the_cell": {"B": 8, "O": 64, "P": 4, "Si": 19, "Zn": 4}, "density_g_per_cm3": 2.501, "youngs_modulus_gpa": 46.093, "mean_coordination": 3.829, "mean_bond_length_angstrom": 1.61, "formation_energy_ev_per_atom": -2.635, "static_dielectric_constant": 4.784, "refractive_index": 1.516, "tauc_gap_ev": 5.622, "bulk_modulus_gpa": 20.315, "shear_modulus_gpa": 20.543, "electronic_dielectric_constant": 2.272, "hse06_gap_between_levels_at_gamma_ev": 5.244, "failures": [], "structure_from_the_learned_potential": {"cubic_cell_side_angstrom": 11.207, "positions_angstrom": {"B": [[6.209, 9.071, 0.404], [9.815, 9.54, 9.962], [8.623, 9.502, 7.715], [9.855, 5.401, 9.053], [7.691, 2.647, 1.695], [1.684, 7.404, 0.415], [7.122, 7.577, 2.021], [1.043, 6.592, 2.541]], "O": [[1.642, 3.33, 7.79], [2.491, 6.815, 5.584], [9.095, 10.661, 2.445], [1.571, 5.385, 2.168], [10.793, 10.306, 7.05], [8.222, 10.727, 7.317], [9.49, 6.384, 8.172], [11.116, 9.781, 9.509], [2.216, 5.823, 8.331], [7.264, 2.997, 8.905], [9.646, 9.582, 0.096], [0.228, 3.315, 3.057], [9.015, 4.978, 10.066], [3.026, 11.014, 3.306], [0.801, 2.549, 5.454], [4.672, 8.219, 5.886], [4.749, 4.231, 8.71], [6.194, 10.337, 5.865], [5.173, 4.444, 2.472], [1.833, 10.338, 8.11], [9.514, 3.633, 4.808], [6.452, 6.537, 9.663], [8.721, 8.479, 6.788], [6.089, 8.563, 7.976], [1.821, 0.81, 0.06], [4.73, 6.277, 4.209], [8.879, 6.085, 5.608], [2.733, 1.216, 6.645], [10.353, 1.162, 4.102], [7.114, 10.081, 0.678], [3.981, 7.352, 9.037], [8.025, 3.715, 0.901], [0.899, 9.572, 3.771], [10.511, 4.691, 1.006], [8.353, 8.184, 1.973], [3.026, 7.471, 0.234], [5.3, 3.849, 11.109], [6.963, 4.615, 4.423], [7.708, 4.065, 6.774], [8.841, 9.272, 9.063], [1.155, 6.958, 10.394], [9.922, 2.454, 10.846], [6.912, 1.658, 6.763], [3.325, 2.687, 10.151], [0.561, 5.242, 6.338], [7.974, 0.433, 4.651], [6.391, 2.238, 1.746], [0.54, 6.675, 3.838], [11.035, 4.762, 8.935], [1.482, 3.267, 0.71], [9.289, 2.22, 7.456], [0.171, 0.926, 8.682], [3.254, 3.728, 5.827], [4.246, 10.363, 7.462], [3.197, 8.509, 3.727], [1.001, 7.582, 1.616], [8.595, 2.013, 2.477], [2.384, 9.993, 5.613], [3.264, 5.154, 10.532], [6.055, 8.054, 1.324], [11.021, 7.591, 6.116], [6.975, 6.465, 2.771], [3.806, 2.316, 1.452], [5.575, 8.991, 10.434]], "P": [[4.135, 3.993, 10.071], [2.396, 9.883, 3.964], [0.332, 10.705, 8.315], [7.895, 2.665, 7.558]], "Si": [[2.838, 10.866, 6.935], [8.306, 4.575, 5.343], [5.146, 3.204, 1.454], [3.797, 7.444, 4.81], [0.9, 6.531, 5.399], [9.444, 3.878, 0.083], [8.56, 9.657, 1.301], [5.938, 5.457, 3.473], [2.136, 2.697, 6.344], [1.017, 4.812, 7.868], [5.54, 7.789, 9.328], [10.811, 2.699, 4.401], [5.332, 9.358, 6.808], [0.634, 4.139, 1.749], [8.954, 0.738, 3.408], [7.367, 0.21, 6.131], [2.593, 2.136, 0.38], [9.51, 7.083, 6.709], [2.765, 6.661, 9.912]], "Zn": [[0.201, 1.452, 10.525], [6.954, 4.796, 9.412], [0.107, 9.592, 5.44], [3.66, 4.85, 7.245]]}}, "structure_relaxed_by_dft": {"cubic_cell_side_angstrom": 11.044, "positions_angstrom": {"B": [[6.112, 8.993, 0.517], [9.613, 9.542, 9.826], [8.357, 9.318, 7.67], [9.728, 5.34, 8.918], [7.622, 2.512, 1.664], [1.583, 7.362, 0.351], [7.039, 7.342, 1.947], [0.93, 6.484, 2.441]], "O": [[1.811, 3.413, 7.677], [2.398, 6.756, 5.307], [9.023, 10.341, 2.607], [1.583, 5.314, 2.121], [10.492, 10.38, 6.799], [7.912, 10.556, 7.37], [9.358, 6.319, 8.042], [10.755, 10.165, 9.325], [2.181, 5.927, 8.1], [7.093, 2.929, 8.894], [9.548, 9.515, 0.134], [0.258, 3.231, 3.062], [8.893, 4.904, 9.927], [2.929, 10.973, 3.124], [0.917, 2.472, 5.433], [4.585, 7.957, 5.92], [4.692, 4.232, 8.584], [5.984, 10.169, 5.789], [5.032, 4.186, 2.514], [1.669, 10.198, 7.86], [9.414, 3.504, 4.836], [6.402, 6.479, 9.751], [8.515, 8.386, 6.66], [6.105, 8.404, 7.925], [1.777, 0.652, 10.965], [4.728, 6.189, 4.095], [8.724, 5.988, 5.501], [2.919, 1.255, 6.635], [10.271, 1.058, 4.143], [7.047, 9.968, 0.82], [3.984, 7.273, 8.92], [7.931, 3.624, 0.921], [0.986, 9.359, 3.714], [10.414, 4.58, 0.979], [8.288, 7.921, 1.878], [2.938, 7.358, 0.231], [5.146, 3.822, 10.982], [6.868, 4.436, 4.378], [7.595, 4.008, 6.771], [8.703, 9.02, 8.977], [1.08, 7.032, 10.116], [9.757, 2.353, 10.648], [6.64, 1.658, 6.736], [3.276, 2.59, 9.949], [0.517, 5.183, 6.188], [7.844, 0.45, 4.692], [6.335, 2.07, 1.658], [0.337, 6.532, 3.697], [10.914, 4.699, 8.792], [1.504, 3.098, 0.734], [9.033, 2.051, 7.403], [0.367, 1.232, 8.276], [3.353, 3.753, 5.671], [4.149, 10.083, 7.538], [3.355, 8.512, 3.615], [0.848, 7.475, 1.522], [8.527, 1.881, 2.454], [2.533, 9.961, 5.462], [3.058, 5.051, 10.291], [5.94, 7.945, 1.404], [10.827, 7.556, 5.985], [6.904, 6.148, 2.565], [3.784, 2.06, 1.373], [5.501, 8.957, 10.362]], "P": [[4.012, 3.933, 9.9], [2.452, 9.814, 3.853], [0.249, 10.826, 8.006], [7.68, 2.597, 7.536]], "Si": [[2.858, 10.728, 6.866], [8.193, 4.454, 5.312], [5.062, 3.017, 1.423], [3.783, 7.351, 4.675], [0.811, 6.469, 5.228], [9.327, 3.786, 0.073], [8.497, 9.454, 1.363], [5.859, 5.253, 3.395], [2.285, 2.704, 6.262], [1.041, 4.82, 7.709], [5.512, 7.713, 9.307], [10.729, 2.604, 4.42], [5.234, 9.143, 6.793], [0.686, 4.022, 1.743], [8.857, 0.658, 3.457], [7.144, 0.214, 6.125], [2.565, 1.947, 0.314], [9.34, 7.012, 6.584], [2.692, 6.626, 9.708]], "Zn": [[0.193, 1.388, 10.237], [6.81, 4.722, 9.439], [0.008, 9.566, 5.252], [3.699, 4.94, 7.081]]}}, "run_times": ["melt and quench on the learned potential PET-MAD-S 1.6 (with VASP's single points, to correct its pressure), 6 runs (99 to 104 atoms): 5,603 to 8,614 s each on 4 vCPUs (AMD EPYC, Intel Xeon).", "r²SCAN+rVV10 relaxation in VASP, 6 runs (99 to 104 atoms): 625 to 1,661 s each on 16 vCPUs (AMD EPYC, Intel Xeon).", "r²SCAN response to a field in VASP, 4 runs (99 to 103 atoms): 1,483 to 2,272 s each on 16 vCPUs (AMD EPYC).", "r²SCAN response to a field in VASP (again, by damped steps, as the Born charges had missed their sum rule), 2 runs (101 to 103 atoms): 1,247 to 3,015 s each on 16 vCPUs (AMD EPYC, Intel Xeon).", "r²SCAN+rVV10 force constants in VASP, 4 runs (99 to 103 atoms): 1,136 to 1,792 s each on 16 vCPUs (AMD EPYC, Intel Xeon).", "r²SCAN+rVV10 elastic constants in VASP, 6 runs (99 to 104 atoms): 1,526 to 2,682 s each on 16 vCPUs (AMD EPYC, Intel Xeon).", "HSE06 levels in VASP, 4 runs (99 to 103 atoms): 176 to 202 s each on 16 vCPUs (AMD EPYC, Intel Xeon).", "r²SCAN optical spectrum in VASP, 4 runs (99 to 103 atoms): 472 to 792 s each on 16 vCPUs (AMD EPYC, Intel Xeon)."]}